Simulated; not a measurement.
{"formula": "Cu2ZnSiS4", "space_group": "I-42m", "property": "lattice thermal conductivity", "of": {"temperature_K": 600}, "method": {"name": "the phonons' Boltzmann equation with three-phonon, four-phonon and isotope scattering, and wave-like tunnelling between branches, on forces from r²SCAN", "program": "The DFT code, phono3py 4.13 and FourPhonon 1.3, with our own scripts for the force constants", "known_error": "In our test of r²SCAN near 300 K on 7 crystals with such strongly damped phonons, it was typically a factor of 1.4 from the measured value, and mostly too low."}, "notes": ["The crystal is taken as perfectly ordered, and any mixing of its elements on one kind of site, as in a solid solution, would usually lower the conductivity, and greatly if their masses differ widely.", "The conductivity is a mean over directions, for the perfect lattice as it is at 0 K, whether or not that survives to this temperature.", "The force constants were fitted to the forces in 140 randomly displaced supercells, with Born charges found by perturbation theory with r²SCAN.", "The strongest bonds set the cubic forces' share, which says little of a loosely held atom.", "The carriers' medians are weighted by the heat that each mode carries, and that of the free path needn't be the product of the other two. These medians follow whichever modes still carry the heat, so more scattering can raise them.", "Branches are counted from the lowest at each wavevector.", "The phonons' mesh has 1,210 wavevectors, and a listed mode's share of the heat is that of all its equivalent wavevectors together. The modes nearest Γ also stand for the longer waves that the mesh misses, so their shares, and those of the lowest frequencies, depend on the mesh. The four-phonon rates are sampled at random, so the lifetime and share of a mode that is scattered mostly that way can be far off.", "Tunnelling between branches is in the conductivity, and is left out of the shares of the heat and of the medians.", "Wavevectors q are in the reciprocal axes of the conventional cell.", "The remaining notes are on the crystal's structure and ground state.", "r²SCAN puts Cu's and Ag's filled d levels too high, so such a compound's gap is typically 0.6 to 1.1 eV too narrow, and can close."], "caution": "Some of these results are doubtful; see the notes after them.", "structure": {"cell": {"a": 5.225, "c": 10.486}, "sites": [["Cu", "4d", 0, 0.5, 0.25], ["Zn", "2a", 0, 0, 0], ["Si", "2b", 0, 0, 0.5], ["S", "8i", 0.2333, 0.2333, 0.3772]], "relaxed_in": "r²SCAN", "starting_structure": "a calculated one from the Alexandria database"}, "values": {"conductivity_W_per_m_K": 3.4, "conductivity_by_axis_W_per_m_K": {"a": 3.5, "b": 3.5, "c": 3.1}, "isotopically_pure_conductivity_W_per_m_K": 3.4, "conductivity_in_100_nm_grains_W_per_m_K": 1.9, "conductivity_by_axis_within_one_100_nm_grain_W_per_m_K": {"a": 2.0, "b": 2.0, "c": 1.7}, "frequency_below_which_heat_is_carried_in_100_nm_grains_cm-1": {"50%": 51, "90%": 85}, "percent_of_heat_by_the_lowest_three_branches_in_100_nm_grains": 89, "lattice_thermal_diffusivity_mm2_per_s": 1.5, "isochoric_heat_capacity_MJ_per_m3_K": 2.23, "heat_carriers": {"median_free_path_nm": 76, "median_speed_km_per_s": 2.9, "median_lifetime_ps": 20, "percent_of_heat_capacity_that_carries_half_the_heat": 0.28}, "frequency_below_which_heat_is_carried_cm-1": {"50%": 39, "90%": 70}, "percent_of_heat_by_frequency_cm-1": {"0 to 20": 7, "20 to 30": 18, "30 to 40": 26, "40 to 50": 17, "50 to 60": 12, "60 to 70": 10, "70 to 80": 4, "80 to 90": 1, "90 to 100": 1, "over 100": 4}, "percent_of_heat_by_branch": {"1": 38, "2": 32, "3": 24, "4": 0, "5": 1, "6": 1, "7 to 24": 4}, "modes_that_carry_the_most_heat": [{"branch": 3, "at": "q = (1/11, 0, 0)", "equivalent_wavevectors": 4, "frequency_cm-1": 32, "speed_km_per_s": 5.3, "lifetime_ps": 53, "percent_of_heat": 8.0}, {"branch": 2, "at": "q = (1/11, 0, 0)", "equivalent_wavevectors": 4, "frequency_cm-1": 21, "speed_km_per_s": 3.4, "lifetime_ps": 83, "percent_of_heat": 5.2}, {"branch": 3, "at": "q = (1/11, 0, 1/5)", "equivalent_wavevectors": 8, "frequency_cm-1": 50, "speed_km_per_s": 5.4, "lifetime_ps": 16, "percent_of_heat": 4.5}, {"branch": 1, "at": "q = (1/11, 0, 0)", "equivalent_wavevectors": 4, "frequency_cm-1": 19, "speed_km_per_s": 3.3, "lifetime_ps": 72, "percent_of_heat": 4.2}, {"branch": 1, "at": "q = (1/11, 0, 1/5)", "equivalent_wavevectors": 8, "frequency_cm-1": 21, "speed_km_per_s": 2.3, "lifetime_ps": 78, "percent_of_heat": 4.1}, {"branch": 3, "at": "q = (0, 0, 1/5)", "equivalent_wavevectors": 2, "frequency_cm-1": 34, "speed_km_per_s": 5.2, "lifetime_ps": 44, "percent_of_heat": 3.6}, {"branch": 1, "at": "q = (1/11, 1/11, 0)", "equivalent_wavevectors": 4, "frequency_cm-1": 20, "speed_km_per_s": 2.3, "lifetime_ps": 120, "percent_of_heat": 3.1}, {"branch": 2, "at": "q = (1/11, 0, 1/5)", "equivalent_wavevectors": 8, "frequency_cm-1": 30, "speed_km_per_s": 3.3, "lifetime_ps": 29, "percent_of_heat": 3.1}], "heat_capacity_weighted_anharmonic_linewidth_percent_of_frequency": 5.3, "cubic_forces_at_classical_thermal_displacements_percent_of_harmonic": 28, "four_phonon_percent_of_heat_carrying_phonons_scattering": 23, "tunnelling_percent_of_conductivity": 6}, "ground_state": {"method": "r²SCAN", "program": "dft", "energy_above_hull_meV_per_atom": 0, "magnetic_order": "none"}, "notes_on_the_results": {"notes": ["The conductivity would be 30% higher without four-phonon scattering, and unchanged in the relaxation-time approximation.", "Our own correction for the longest sound waves, which phono3py's mesh samples poorly, gives 18% of the conductivity.", "The grains' walls are taken to scatter every phonon. The conductivity in grains includes 0.21 W/(m K) of tunnelling, which was calculated again with the walls' scattering added to the modes' widths. The values by axis within one grain include tunnelling.", "Tunnelling isn't calculated again for the mean values without four-phonon scattering and with one isotope of each element, but is held at 0.21 W/(m K).", "By the fitted force constants, the lowest optical mode at Γ is 85 cm⁻¹, moving the atoms mostly perpendicular to c, with 41% of its kinetic energy on Cu, 41% on Zn and 17% on S; and the lowest mode of the waves that double the cell, at q = (1/2, 1/2, 0), is 65 cm⁻¹, moving the atoms mostly perpendicular to c, with 79% of its kinetic energy on Cu and 21% on S. A mode can be low because its atoms are heavy, so these shares needn't show which atom is held most loosely.", "At 600 K its phonons are strongly damped. Heat then also shifts their frequencies, which is left out, and can change the value by a third or more.", "A separate calculation of its harmonic spectrum, by frozen waves, found no imaginary mode at its own wavevectors."]}, "run_times": {"this_property": ["Drawing of randomly displaced supercells: 1 s on 4 vCPUs (AMD EPYC).", "r²SCAN single point, 70 runs: from 8 s (24 atoms, 32 k-points) to 16 s (40 atoms, 16 k-points) on 16 vCPUs (AMD EPYC), summing to 14 min.", "r²SCAN single point, 74 runs: from 17 s (24 atoms, 16 k-points) to 38 s (40 atoms, 2×2×2 k-mesh) on 4 vCPUs (AMD EPYC), summing to 29 min.", "r²SCAN DFPT permittivity and Born charges with their ground state (8 atoms, 5×5×5 k-mesh, further k-points of its own for the field's response): 40 s on 4 vCPUs (AMD EPYC).", "phono3py and FourPhonon, phonon Boltzmann transport with three-phonon scattering and randomly sampled four-phonon processes, after a fit of force constants to given forces (8 atoms, 1,210 three-phonon q-points): 2.2 min on 16 vCPUs (Intel Xeon).", "Together these used 6.2 vCPU-hours."]}}